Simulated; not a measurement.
{"formula": "NiTe", "space_group": "P6_3/mmc", "property": "surface energy and work function", "of": {"face": "(1 0 -1 0)", "termination": "Te, with 2 Ni at 1.16 Å beneath it as cut"}, "method": {"name": "r²SCAN on a slab", "program": "dft", "known_error": "In our r²SCAN tests on four faces of Fe and Ni, work functions were 0.25 to 1.0 eV too low, and Fe's mean surface energy matched measurement; other magnets' are untested."}, "notes": ["The slab was started in the crystal's magnetic order, and no other was tried at the face.", "The surface stress is rough: in our test on one face of a metal, it went from 0.8 to 1.9 N/m with the mesh and the thickness.", "The moments are sizes, for each element's outermost atoms, however deep those lie. Each is within a sphere whose radius is about 0.4 of its atom's shortest bond, so a change in that bond at the face changes the value by that alone.", "The cut breaks 18.8 Ni–Te (2.67 Å) bonds per nm², for the two new faces together.", "The slab is bare and stoichiometric. A learned potential (PET-OMat) chose its cut and starting positions, from which r²SCAN relaxed it. A reconstruction may have been missed, and no other thickness was tried.", "The values leave out spin–orbit coupling.", "The remaining notes are on the crystal's structure and ground state.", "A real form can lie above another if it is made at high pressure or temperature. DFT can also misrank two forms, as r²SCAN puts rutile above anatase, and hcp Co above bcc."], "caution": "The crystal's structure or ground state is in some doubt; see the notes after the results.", "values": {"surface_energy_J_per_m2": 0.48, "work_function_eV": 4.79, "tensile_surface_stress_averaged_over_directions_N_per_m": 2.6, "outer_atoms_move_out_from_slab_middle_A": {"Te": -0.09}, "moment_within_spheres_of_topmost_atoms_μB": {"Ni": 0.17}, "their_moment_within_spheres_in_the_crystal_μB": {"Ni": 0.46}}, "structure": {"cell": {"a": 4.007, "c": 5.321}, "sites": [["Ni", "2a", 0, 0, 0], ["Te", "2c", "1/3", "2/3", 0.25]], "relaxed_in": "r²SCAN", "starting_structure": "a calculated one from the Materials Project", "slab": {"atoms": 12, "thickness_A": 10.4, "surface_cell": {"a": 4.01, "b": 5.32, "gamma": 90.0}}}, "ground_state": {"method": "r²SCAN", "program": "dft", "energy_above_hull_meV_per_atom": 46, "magnetic_order": "antiferromagnetic", "kind_of_order_is_decided_in_this_method": false}, "notes_on_the_results": {"notes": ["The remaining notes are on the crystal's structure and ground state.", "Another structure of this formula, one built by analogy with a form of NiSe, in space group R3m, lies 42 meV per atom below the crystal.", "The magnetic order is undecided, since the lowest states are too close to rank with confidence. DFT often gives a metal weak moments that the real one lacks, so this one's may not be real."]}, "run_times": {"this_property": ["The learned potential PET-OMat, first guess at the structure, which DFT may not use (4 atoms): 10 s on 4 vCPUs (AMD EPYC).", "The learned potential PET-OMat, screening and relaxations of candidate slabs, 3 runs (at most 96 atoms): from 21 s (1 face) to 2.7 min (13 faces) on 16 vCPUs (AMD EPYC), summing to 3.8 min.", "r²SCAN relaxation in a fixed cell, 4 runs (spin-polarised, cell with vacuum): from 26 s (12 atoms, 63 k-points, 4 steps) to 2.0 min (24 atoms, 54 k-points, 5 steps) on 16 vCPUs (AMD EPYC), summing to 4.7 min.", "r²SCAN single point, 6 runs (spin-polarised): from 43 s (12 atoms, 154 k-points, cell with vacuum) to 2.0 min (24 atoms, 112 k-points, cell with vacuum) on 16 vCPUs (AMD EPYC), summing to 8.3 min.", "Together these used 4.5 vCPU-hours.", "These runs were for 3 cuts of its faces together."]}}